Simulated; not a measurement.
{"formula": "Co", "space_group": "Fm-3m", "property": "core-level shift in X-ray photoemission", "of": {"line": "Co 2p", "reference": "CoTe₂, in space group 164"}, "method": {"name": "r²SCAN without spin–orbit coupling, with a core electron lifted to the Fermi level on one atom in a supercell of 64 atoms, and the valence electrons relaxed (ΔSCF). Our own script subtracts the reference crystal's result", "program": "VASP 6.6.1", "known_error": "Our only tests on magnets were ten lines of Fe, Co, Ni, NiO, Co₃Sn₂S₂, CuBi₂O₄ and VN (to which r²SCAN gives moments), of which divalent Cu's lay 1.5 eV below the measured one, and the others from 0.7 below to 0.4 above, while in ionic oxides without moments most lines were about 1 eV too high."}, "notes": ["A positive shift is a higher binding energy than the reference's. The initial-state part is from the level's depth in the ground state, and the screening part is positive where the hole is screened less well than in the reference. Satellites, vibrations and surfaces are left out.", "The level's depth is from the crystal's own cell, and the screening part from two runs of the supercell with the same settings, with the hole and without. There the hole's atom is a species of its own, and the others may have softer PAW files.", "The reference was calculated at its structure as relaxed in r²SCAN+rVV10.", "The remaining notes are on the crystal's structure and ground state.", "A real form can lie above another if it is made at high pressure or temperature. DFT can also misrank two forms, as r²SCAN puts rutile above anatase, and hcp Co above bcc.", "r²SCAN can give a metal moments that are too large, or that the real one lacks, and can choose the wrong order."], "caution": "Some of these results are doubtful; see the notes after them.", "values": {"binding_energy_from_the_fermi_level_eV": 778.61, "binding_energy_shift_eV": 0.55, "initial_state_part_eV": 1.03, "screening_part_eV": -0.47, "counted_from": "the Fermi level", "reference_counted_from": "the Fermi level"}, "structure": {"cell": {"a": 3.513}, "sites": [["Co", "4a", 0, 0, 0]], "relaxed_in": "r²SCAN", "starting_structure": "a measured one from the Crystallography Open Database"}, "ground_state": {"method": "r²SCAN", "program": "our DFT code", "energy_above_hull_meV_per_atom": 6, "magnetic_order": "ferromagnetic"}, "notes_on_the_results": {"notes": ["The spins were started in the crystal's ferromagnetic order. The reference, CoTe₂, is calculated with no moments allowed, so any shift includes what the moments themselves do. The calculated moment on Co, if it is real, would split the line into a multiplet. That is left out, since the level is averaged over both spins, so a spectrum's tallest peak may lie elsewhere. The hole changes its atom's valence moment from 1.9 to 0.6 μB. A real line then has satellites, and this is the energy of its best screened part.", "The remaining notes are on the crystal's structure and ground state.", "The crystal lies 6 meV per atom above another structure of this formula, one from the Materials Project in space group Im-3m."]}, "run_times": {"this_property": ["VASP, r²SCAN ground state with its core levels, 2 runs: 31 s (1 atom, 27×27×27 k-mesh, spin-polarised) and 1.9 min (3 atoms, 3,600 k-points) on 16 vCPUs.", "VASP, r²SCAN ΔSCF core-level binding energy from a ground state and a core-hole run, 2 runs: 18 min (54 atoms, 25 k-points) and 35 min (64 atoms, 4×4×4 k-mesh, spin-polarised) on 16 vCPUs (AMD EPYC).", "Together these used 15 vCPU-hours.", "Its runs, timed or not, include those on its reference."]}}